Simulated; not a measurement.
{"formula": "Cs2WO4", "space_group": "C2/m", "property": "relaxed structure and formation energy", "method": {"name": "r²SCAN", "program": "dft", "known_error": "On oxides and halides in our tests, it missed measured formation enthalpies by 0.07 eV per atom and volumes by 1% on average. Its competing phases and elements may have used any of our builds. Put on one zero, their energies agreed within 0.13 meV per atom in nine of ten, but about one magnetic run in fifty ended in another state."}, "notes": ["A learned potential took the relaxation's first steps, and DFT finished it. No distortion of lower symmetry was looked for, except any that an order of spins or orbitals brings, so the crystal may be unstable against one.", "The values with spin–orbit coupling rest on a further run, with no atom moved. All the others leave it out.", "The hull is built from a list of measured and predicted phases of these elements, in the same method. Most of those were relaxed by a learned potential and then loosely by DFT, which in a few left the potential's cell as it was.", "In our tests the cohesive energies of 22 transition metals missed by 0.4 eV per atom on average, and a compound carries its elements' errors in proportion.", "A label such as Cs1 counts that element's sites, in the structure's order.", "The formation energy is relative to bcc Cs, bcc W and O₂ molecules.", "The relaxed crystal is itself among the listed phases, one from the Materials Project.", "In a wide-gap oxide of Ti, V, Nb, Ta, Mo or W, the gap in r²SCAN is typically 0 to 15% below the measured edge of absorption, by our tests."], "caution": "Some of these results are doubtful; see the notes after them.", "structure": {"cell": {"a": 13.524, "b": 6.516, "c": 8.245, "beta": 115.69}, "sites": [["Cs", "4i", 0.0118, 0, 0.242], ["Cs", "4i", 0.3415, 0, 0.2589], ["W", "4i", 0.3294, 0, 0.7819], ["O", "4i", 0.1862, 0, 0.6342], ["O", "4i", 0.4102, 0, 0.6589], ["O", "8j", 0.1411, 0.2761, 0.081]], "relaxed_in": "r²SCAN", "before_relaxation": {"source": "a calculated one from the Materials Project", "space_group": "C2/m", "cell": {"a": 13.504, "b": 6.537, "c": 8.296, "beta": 116.22}, "sites": [["Cs", "4i", 0.0131, 0, 0.2406], ["Cs", "4i", 0.3446, 0, 0.2577], ["W", "4i", 0.3261, 0, 0.7796], ["O", "4i", 0.1806, 0, 0.6339], ["O", "4i", 0.4054, 0, 0.6539], ["O", "8j", 0.1426, 0.2757, 0.0826]]}}, "values": {"formation_energy_eV_per_atom": -2.376, "energy_above_hull_meV_per_atom": 0, "cohesive_energy_eV_per_atom": 5.33, "band_gap_eV": 5.38, "gap_is_direct": false, "least_direct_gap_eV": 5.44, "density_g_per_cm3": 5.21, "volume_Å3_per_atom": 23.38, "magnetic_order": "none", "formation_energy_with_spin_orbit_eV_per_atom": -2.369, "band_gap_with_spin_orbit_eV": 5.39, "least_direct_gap_with_spin_orbit_eV": 5.44, "dimensions_of_bonding": 3, "is_polar": false, "nearest_neighbours_Å": {"W–O": 1.78, "Cs–O": 3.01}, "neighbours": {"Cs1": "8 O at 3.07 to 3.41 Å", "Cs2": "8 O at 3.01 to 3.44 Å", "W": "4 O (3 at 1.78 and 1 at 1.79 Å) [WO₄ tetrahedron]", "O1": "1 W at 1.79 Å and 4 Cs (1 at 3.07, 1 at 3.25 and 2 at 3.44 Å)", "O2": "1 W at 1.78 Å and 4 Cs (1 at 3.01, 1 at 3.12 and 2 at 3.41 Å)", "O3": "1 W at 1.78 Å and 4 Cs at 3.05 to 3.26 Å"}, "shortest_distances_of_other_pairs_Å": {"Cs–Cs": 3.86, "Cs–W": 3.86}, "lowest_mixture_of_other_formulas": [{"formula": "Cs2W2O7", "space_group": "P2_1/c", "share_of_atoms": 0.524, "formation_energy_eV_per_atom": -2.382, "structure_is_by_analogy": true}, {"formula": "Cs4WO5", "space_group": "P-1", "share_of_atoms": 0.476, "formation_energy_eV_per_atom": -2.079, "structure_is_by_analogy": true}], "energy_above_that_mixture_meV_per_atom": -138}, "notes_on_the_results": {"notes": ["Another structure of this formula, one from the Materials Project in space group Pnma, lies 1 meV per atom below the crystal, which counts as a tie, and has nearly the same volume.", "No moments survive from a start with parallel spins.", "The band gap is indirect, from the zone-boundary point k = (1, 0, −0.5) to Γ. The least direct gap lies at Γ. Here k is in the reciprocal axes of the conventional cell."]}, "run_times": {"relaxation_and_ground_state": ["r²SCAN single point, 3 runs (14 atoms): from 6 s (3×3×3 k-mesh) to 20 s (30 k-points, spin-polarised) on 4 vCPUs, summing to 35 s.", "r²SCAN relaxation (14 atoms, 30 k-points, 6 steps): 24 s on 4 vCPUs (Intel Xeon).", "r²SCAN single point with band energies, 2 runs (14 atoms, 30 k-points): 10 s (bands at 20 k-points) and 26 s (bands at 86 k-points) on 4 vCPUs.", "r²SCAN+SOC single point with band energies (14 atoms, 3×3×3 k-mesh, bands at 10 k-points): 7 s on 16 vCPUs (AMD EPYC).", "Together these used 8.2 vCPU-minutes."]}}